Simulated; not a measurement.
{"formula": "BaY2Mo4O16", "space_group": "C2/c", "property": "effective masses", "method": {"name": "r²SCAN without spin–orbit coupling or phonons, as the bare bands' conductivity masses, averaged over each edge's carriers at 300 K", "program": "The DFT code and BoltzTraP2 26.3.1"}, "notes": ["A carrier's mass is the harmonic mean over directions.", "The distance to the next band is the least at one k-point, among the states within 0.1 eV of the edge.", "A density-of-states mass gives the effective density of states at 300 K, and can lie under the conductivity mass where a band isn't parabolic.", "The remaining notes are on the crystal's structure and ground state.", "In a wide-gap oxide of Ti, V, Nb, Ta, Mo or W, the gap in r²SCAN is typically 0 to 15% below the measured edge of absorption, by our tests."], "caution": "Some of these results are doubtful; see the notes after them.", "values": {"electron_mass_mₑ": 15, "electron_masses_by_direction_mₑ": {"at 29° from a": 11, "along b": 18, "at 16° from [101]": 19}, "electron_density_of_states_mass_mₑ": 8.8, "effective_density_of_conduction_states_at_300_K_per_cm3": 6.5e+20, "conduction_bottom_at": "Γ", "distance_to_the_next_conduction_band_eV": 0.0, "hole_mass_mₑ": 7.0, "hole_masses_by_direction_mₑ": {"at 7° from the normal to the bc plane": 4.0, "at 7° from c": 8.8, "along b": 16}, "hole_density_of_states_mass_mₑ": 7.5, "effective_density_of_valence_states_at_300_K_per_cm3": 5.1e+20, "valence_top_at": "Γ", "distance_to_the_next_valence_band_eV": 0.0}, "structure": {"cell": {"a": 5.221, "b": 12.543, "c": 19.461, "beta": 91.94}, "sites": [["Ba", "4e", 0, 0.0325, 0.25], ["Y", "8f", 0.0026, 0.148, 0.4682], ["Mo", "8f", 0.0017, 0.2573, 0.8528], ["Mo", "8f", 0.013, 0.441, 0.0907], ["O", "8f", 0.1221, 0.4168, 0.3319], ["O", "8f", 0.1311, 0.1361, 0.828], ["O", "8f", 0.1601, 0.3301, 0.0439], ["O", "8f", 0.1718, 0.2387, 0.567], ["O", "8f", 0.2077, 0.3028, 0.7109], ["O", "8f", 0.229, 0.4514, 0.6024], ["O", "8f", 0.238, 0.1508, 0.1323], ["O", "8f", 0.2435, 0.0175, 0.535]], "relaxed_in": "r²SCAN", "starting_structure": "a calculated one from the Materials Project"}, "ground_state": {"method": "r²SCAN", "program": "dft", "energy_above_hull_meV_per_atom": 0, "magnetic_order": "none"}, "notes_on_the_results": {"on_the_method": {"known_error": "We have no test on bands as narrow as its electrons' and holes', whose masses depend strongly on the functional, and whose real carriers often hop as small polarons."}}, "run_times": {"this_property": ["r²SCAN single point with band energies, 5 runs (46 atoms, 24 k-points): from 33 s (bands at 33 k-points) to 4.4 min (bands at 320 k-points) on 16 vCPUs (Intel Xeon), summing to 10 min.", "BoltzTraP2, band interpolation and Boltzmann transport (46 atoms, 20 bands, 254 irreducible k-points): 7 s on 4 vCPUs (Intel Xeon).", "Together these used 2.7 vCPU-hours."]}}